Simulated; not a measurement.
{"formula": "LiIn", "space_group": "Fd-3m", "property": "the elastic constants, and the bulk, shear and Young's moduli, in a hybrid", "method": {"name": "small strains in a hybrid, starting from the crystal as relaxed in r²SCAN0", "program": "dft", "run_in": "r²SCAN0", "as_run": ["The DFT code strained the relaxed crystal in r²SCAN0. Its stresses are corrected for a coarse k-mesh by runs of r²SCAN. r²SCAN has next to no gap there, so that correction is rough. With unscreened exchange a metal's shear constants may be further off."], "in_general": "The crystal is strained slightly along each independent direction, in the hybrid that relaxed it and its own magnetic order. Each cell's atoms are relaxed on a coarse k-mesh, and r²SCAN's change of stress on a fine one corrects for that, except in a magnetic or correlated insulator, or where a strain nearly closes r²SCAN's gap. The moduli are Hill's means at 0 K. The DFT code relaxes the crystal and each strained cell's atoms, and gives the stresses. Our own scripts combine them and fit the constants."}, "caution": "Some of these results are doubtful; see the notes after them.", "structure": {"origin_choice": 2, "cell": {"a": 6.776}, "sites": [["Li", "8a", 0.125, 0.125, 0.125], ["In", "8b", 0.375, 0.375, 0.375]], "relaxed_in": "r²SCAN0", "starting_structure": "a measured one from the Crystallography Open Database"}, "values": {"bulk_modulus_in_GPa": 45, "shear_modulus_in_GPa": 33, "Young's_modulus_in_GPa": 79}, "notes_on_the_results": {"notes": ["The DFT code strained the relaxed crystal in r²SCAN0. Its stresses are corrected for a coarse k-mesh by runs of r²SCAN. r²SCAN has next to no gap there, so that correction is rough. With unscreened exchange a metal's shear constants may be further off.", "Elastic constants in GPa (atoms relaxed under strains of about 2%): C₁₁ = 65.3, C₁₂ = 34.7, C₄₄ = 54.7.", "A polycrystal, by Hill's mean: bulk modulus 44.9 GPa, shear modulus 32.9 GPa, Young's modulus 79.4 GPa, Poisson's ratio 0.21. The crystal is so anisotropic that the mean is only a rough guide, since Reuss's and Voigt's bounds put the shear modulus between 26.9 and 38.9 GPa.", "With 512 k-points on the coarse mesh in place of 343, the bulk and shear moduli are 44.7 and 28.8 GPa, and single strains' stiffnesses move by up to 18%.", "Held at the hybrid's lattice and not its own, and with its atoms relaxed, r²SCAN gives a bulk modulus of 43.9 GPa and a shear modulus of 21.5 GPa."], "on_the_method": {"caveats": ["With 512 k-points on the coarse mesh in place of 343, the bulk and shear moduli are 44.7 and 28.8 GPa, and single strains' stiffnesses move by up to 18%."]}}, "run_times": {"this_calculation": ["r²SCAN relaxation in a fixed cell for the elastic constants, 3 runs (4 atoms, 16×16×16 k-mesh): from 3 s (1 step) to 19 s (3 steps) on 16 vCPUs, summing to 40 s.", "r²SCAN0 relaxation in a fixed cell for the elastic constants, 2 runs (4 atoms, 7×7×7 k-mesh, 3 steps): 96 s to 1.7 min each on 16 vCPUs (Intel Xeon).", "r²SCAN single point for the elastic constants, 4 runs (4 atoms): from 4 s (7×7×7 k-mesh) to 6 s (8×8×8 k-mesh) on 4 vCPUs (Intel Xeon), summing to 19 s.", "r²SCAN single point for the elastic constants, 2 runs (4 atoms, 16×16×16 k-mesh): 4 to 6 s each on 16 vCPUs.", "r²SCAN0 single point for the elastic constants, 2 runs (4 atoms, 8×8×8 k-mesh): 54 to 56 s each on 16 vCPUs (AMD EPYC).", "Together these used 97 vCPU-minutes."]}}